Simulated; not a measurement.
{"film": "Mo", "face": "Mo(321)", "precursor": "MoCl5", "co_reactants": ["O2"], "about": "A calculated cycle of thermal atomic layer deposition (ALD), in growth on one face of the film itself, so it says nothing of nucleation on another material. Its values are calculated, and use a measurement only where they say so. The precursor and the process may never have been tried, and volatility wasn't calculated. * marks an adsorbed species, (g) a gas and (s) a solid. Formulas show which atoms are joined, and no multiple bonds.", "caveat": "In rev-vdW-DF2's tests of this slab with Cl, CO and an adatom, a finer k-mesh than the energies' moved an energy of adsorption by up to 0.02 eV (0.9%), a wider cell (where the site was the same) by 0.010 eV (0.5%), and more held layers by 0.007 eV (0.4%), where the percentages are of those energies' mean size.", "series": ["Thermal ALD on Mo(321) with O2, in which the metal's precursor changes", "Thermal ALD on Mo(321) from MoCl5, in which the co-reactant changes", "Thermal ALD from MoCl5 and O2, in which the film or its face changes"], "conditions": "MoCl5 at 10 Pa for 2 s, then O2 at 100 Pa for 10 s, each followed by 5 s in vacuum.", "method": {"slab": "The slab was cut from the crystal at rev-vdW-DF2's lattice (a = 3.149 Å), and is 8.2 Å thick, with its lowest 45% of atoms held. It has narrow (110) terraces, between close-packed steps.", "dft": "Plane-wave PAW DFT in our DFT code. Each adsorbed fragment and each step was calculated alone on a slab about 11 to 14 Å wide. Learned potentials proposed poses and paths, and rev-vdW-DF2 gave the structures and the adsorbates' harmonic vibrations. r²SCAN+rVV10, optB88-vdW and RPBE are single points on those. optB88-vdW is close kin to rev-vdW-DF2, so their agreement shows little. RPBE has no dispersion, and can leave a molecule unbound on those structures, which acts as a false barrier to its landing, so its kinetics means little for bulky precursors.", "network": "The steps were listed by rule: the loss of each ligand, the scissions of small fragments, chosen transfers of H and of ligands, and the ways to volatile products. A step outside that list may be faster. A metal complex or silane that any of our cycles doses is taken only in the pose in which it lands, even where a step makes it on the face. Some have a form that is lower by 0.2 to about 2 eV, so such a step can be far too slow.", "rates": "Harmonic transition-state theory, on the adsorbates' own modes less a saddle's lowest, with those under 50 cm⁻¹ raised to that, and ideal gases with their full entropy. There's no tunnelling, and equivalent paths count once. Diffusion and a molecule's landing in its adsorbed state are assumed to have no barrier. An atom joins or leaves a solid, with no barrier, as a bare adatom. On a flat face a lone one usually lies well above the solid, so the last ligand may leave more easily at a real step or island. A metal atom can also do so with one of the face's O, as at a kink, and in a further run with one halogen. Either can give etching, which may or may not be real. Where DFT's layers of a compound film's own elements, or of Al or Zn, gather into islands, atoms also pass straight between those and the solids, which can speed etching as well as growth, though a step's values are a lone adatom's. Other atoms first have to leave theirs.", "simulation": "Our own mean-field rate equations, with 15 sites a nm² and nothing fitted to measurements, ran from the clean face for up to 100 cycles. Residues can go on building up for thousands, so even a growth that isn't marked as still changing may later fall, or stop. By-products never return, one with a metal, Si or B but no C or H leaves no faster than its vapour pressure in that functional allows (where it isn't also a reactant, and the calculated solids and 100 Pa of O2 can make it up; RPBE's is often many powers of ten above the others', and can give false etching), and the face keeps its structure. In a cycle, residues stay on top and block the face, and a solid that their chemical potentials favour is only noted. The precursor was also run by itself, on the steps that all its cycles on this face share, and once more with its metal's carbides, nitrides, oxides and phosphides free to grow and one atomic layer of the film within reach. Any carbon of its own can also become graphite, with no barrier, in a third such run, and in no other. In those three its own O, and its N except on a nitride, are crowded as its other fragments are. No other solid has a surface of its own, so the model can miss the growth of an oxide that ends a real window. The cycles ended sooner only where they repeated exactly, or were very slow to integrate. Any others are marked as still changing if their deposit varied by over 5% plus 0.005 atoms a nm² in the last 30, unless they swing. A swing's mean can depend on the time steps. Bare foreign adatoms that are under 1e-20 a site name no solid, unless the face also holds islands of them, or bare carbon chains.", "crowding": "A fragment's binding weakens as in DFT's layers of it, or of one with the same two or more atoms other than H, and steeply beyond the densest, which a small cell can make too sharp for a large ligand. Any other, and NH3, is raised by the layer's spreading pressure times its van der Waals footprint, and if it's volatile by at most its binding. Any attraction in DFT's layers is left out, unless single atoms gather into islands. A gas with a calculated vapour pressure counts as volatile above 1e-4 Pa, a sharp switch that can itself start or stop the growth. Only this cycle's own layers lend their curves, so another cycle on this face may crowd the same fragment differently. A molecule that may lie on top of the layer takes almost no room, so one that evaporates slowly can pile up past a layer. A metal complex's saddle is raised as its reactants are, and any other by the mean of its two sides. There are no hydrogen bonds between unlike species, so NH3 and H2O are hindered too much. In 5678 of our rev-vdW-DF2 calculations of a fragment or a saddle in a layer of another, made after this rule was chosen, the mean rise was 0.52 eV, and 0.80 eV by this rule, whose mean error was 0.50 eV (77% of the rises' mean size). 40% of those layers were of O, CO, Cl or F, and 75% on pure metals. A full layer can jam, since a step's products need their whole size in it, which can give a false lack of growth. Growth can be very sensitive to those sizes: making one residue 7% smaller cut one cycle's a hundredfold, and giving fragments that differ only in H their own sizes, in place of one, moved some onsets by over 200 K, in several functionals alike. The model also assumes that H crowds only H, that bare metal atoms crowd only each other, that a co-reactant's own O, N, halogen, Si, B, Al or Zn species crowd only each other (but for O beside a halide or oxide precursor), and that all the rest crowd each other. In DFT's layers those groups do crowd each other. The assumption stands in for a real layer's defects and for reactions on top of it, so the groups' amounts can add up to more than a real face holds. One further run has a single group."}, "checks_against_measurements": ["This model missed our pass mark against published processes (70% of each outcome right, and temperatures within 50 K, better than guessing their median and 75% in order). So did an earlier version, whose cases guided its changes. It ran at its own doses, on flat faces, and is fitted to no case, but wasn't built blind to any. Growth counted, self-limited or not, at any temperature that the paper tried, unless one foreign solid stayed favoured. The figures are rev-vdW-DF2's. Its new cases are too few for a pass. Of 6 processes that grew the metal, it grew it in 3, but all of those are just old cases with one more dose. In 6 that grew an oxide or a nitride, it grew no metal, but nothing else either. For 7 precursors, its temperatures of decomposition were a mean 219 K from the published ones (42% of the absolute temperature; +162 K with its sign), or 120 K (23%; +40 K) if their carbon can become graphite, against 85 K for guessing their median. Many of the published ones are only upper bounds, and one is disputed. On the old cases, which are no test of the changes, it grew the metal in 19 of the 24 that did (RPBE in 4, and rev-vdW-DF2 in 2 if every adsorbate crowds every other), and wrongly in 3 of the 11 that didn't. It was off by 78 K (16%; +58 K) in 18 lowest reported temperatures of growth, against 47 K for guessing, and by 267 K (50%; +255 K) in 8 of decomposition, or 126 K (24%; +37 K) with graphite, against 86 K. Temperatures outside 50 to 650 °C count as those ends, and without graphite 9 of the 15 precursors didn't decompose below 650 °C. Most of the processes that grew the metal burn the ligands of Ru, Rh or Ir, and none confirms the model's growth from a chloride, or of a silicide or an aluminide.", "The model also missed our pass mark on published processes for Co, Cu, Ni, Pt, W and four nitrides, with no silicide or aluminide among them. They were listed beforehand, but the model was then changed after runs on closely related cycles, and a few weren't calculated. In rev-vdW-DF2 it grew the metal in 13 of 15 that did (7 if every adsorbate crowds every other, and 4 in RPBE), though two of those were only a Cu precursor's own decomposition. The count stayed at 13 until more of nitrogen's steps were added, which made it 14, but that came after these results had been seen, so the gain is no test. It grew the metal in just 2 of 12 more that had been set aside as poorer tests. It grew a conducting nitride in 2 of 10 that did, and only from 450 °C. Of 28 that gave an oxide, another nitride or nothing, it wrongly grew the conductor in 11 (4 with that crowding), and nothing in 14. With O₂ or O₃ as the only co-reactant, all 12 processes of Co, Cu, Ni and W really gave oxides, but it gave the metal in 7. It was off by a mean 122 K (23% of the absolute temperature; +89 K with its sign) in 11 lowest reported temperatures of growth, most of all on the nitrides, against 79 K for guessing their median. In 11 temperatures of decomposition, many only bounds and none on Cu or Ni, it was off by 264 K (51%; +264 K), or 135 K (26%; +84 K) with graphite, against 66 K. Those figures count as 650 °C the 2 that didn't grow below that, and the 7 that didn't decompose (1 with graphite).", "Against the tabulated enthalpies of 26 whole reactions of 12 precursors (halides, carbonyls and RuO₄), for each molecule of precursor, the mean absolute error was 1.57 eV (47% of the mean size) in rev-vdW-DF2, 1.59 (47%) in r²SCAN+rVV10, 1.94 (57%) in optB88-vdW and 1.76 (52%) in RPBE. Every one was too far uphill in every method, so the methods' spread doesn't show this error. VASP repeated three of them in all but RPBE, and was a further 0.05 to 0.36 eV uphill (2% to 13% of the error). In rev-vdW-DF2, 93 differences between them of over 0.3 eV (5.1 on average) were 15% off, and 95% had the right sign. So rev-vdW-DF2 missed our pass mark (0.5 eV and 15%). For 3 that burn two precursors' ligands, the mean absolute error was 5.53 eV (8.9% of the mean size) in rev-vdW-DF2, 4.46 (7.1%) in r²SCAN+rVV10, 5.67 (9.1%) in optB88-vdW and 4.88 (7.8%) in RPBE. So rev-vdW-DF2 missed our pass mark (the same).", "Against 15 barriers of small molecules on Ru, Rh, Ir and NiAl, derived from measurements (three are those of functionals that match molecular beams, one of them RPBE), the mean absolute error was 0.41 eV (46% of the mean size) in rev-vdW-DF2, 0.50 (55%) in r²SCAN+rVV10, 0.35 (39%) in optB88-vdW and 0.16 (18%) in RPBE. On average rev-vdW-DF2 put the 7 from the gas 0.56 eV (77%) too low, the 5 splittings on the surface 0.29 eV (31%) too low and the 3 recombinations 0.28 eV (22%) too high. In rev-vdW-DF2, 29 differences between them of over 0.2 eV (0.87 on average) were 58% off, and 86% had the right sign. So rev-vdW-DF2 missed our pass mark (0.2 eV and 25%, with differences under 50% off and 85% right in sign). RPBE met it. Trends between faces are barely tested. No measured case had a halogen, a precursor or a large ligand, or was on Mo or a silicide.", "Against 9 binding energies of H, O and small molecules on Ru, Rh and Ir, derived from measurements, the mean absolute error was 0.33 eV (29% of the mean size) in rev-vdW-DF2, 0.49 (43%) in r²SCAN+rVV10, 0.33 (29%) in optB88-vdW and 0.29 (25%) in RPBE. In rev-vdW-DF2, all of them were too strong. RPBE's error is mostly that of NH₃ and two alkanes, which it binds too weakly or not at all. In rev-vdW-DF2, 7 differences between them of over 0.2 eV (0.61 on average) were 25% off, and 100% had the right sign. So rev-vdW-DF2 missed our pass mark (0.2 eV and 25%, with differences under 50% off and 85% right in sign). Trends between faces are barely tested. No measured case had a halogen, a precursor or a large ligand, or was on Mo or a compound."], "this_network": {"fragments": 19, "steps": {"with a saddle": 15, "with no saddle on their lowest proposed path": 5, "with an estimated top": 1, "dropped, since a fragment of theirs falls apart by itself": 1}, "layers": 2}, "how_steps_are_given": "Each functional's list is the reaction energy and the barrier (electronic, in eV), and log10 of the rate constant per second at 200, 300 and 400 °C. All are for the bare face, and count from reactants that lie apart, so crowding changes them. A rate is the constant times each reactant's coverage, and a landing's is for one site at its dose's pressure. The bonds and the prefactor are rev-vdW-DF2's, and the prefactor goes with the electronic barrier at 300 °C. The lists of fastest steps rank only scissions, chosen transfers and desorption, and not additions or most other reverse steps, which may be faster.", "cycle": {"simulation": "rev-vdW-DF2's at 400 °C", "outcome": "no growth of Mo, with solid MoO2 favoured", "route": "A closed route for one unit of film, which doesn't run at any useful rate. It's pieced together from the commonest steps in any of that simulation's cycles, with a preference for taking up a co-reactant and for ordinary by-products. On balance this route takes up no O2.", "net": {"reaction": "MoCl5(g) → Mo(s) + 5/2 Cl2(g)", "electronic energy, and free energy at 200, 300 and 400 °C with each gas at 1 bar, in eV": {"rev-vdW-DF2": [4.97, 4.08, 3.91, 3.74], "r²SCAN+rVV10": [5.58, 4.69, 4.52, 4.35], "optB88-vdW": [5.21, 4.32, 4.14, 3.98], "RPBE": [5.01, 4.12, 3.95, 3.78]}, "agreement": "The functionals agree on the sign at 300 °C, where they differ by up to 0.61 eV, or 15% of its mean size.", "by_other_methods": {"about": "Enthalpy at 298 K, partly from measurement. The gases and the solid's free atoms are in each method, in Gaussians, with rev-vdW-DF2's vibrations. The atoms condense by their elements' measured enthalpies of sublimation (CRC Handbook, 2000), and a compound forms from its elements in rev-vdW-DF2. It has no spin–orbit coupling, whose lowering of a heavy atom would put deposition further downhill. No rate or simulation uses it. Against the tabulated enthalpies of 12 reductions of gaseous halides and oxides by H₂, the mean absolute error was 0.46 eV (20% of the mean size) in ωB97M-V, 0.55 (23%) in ωB97M(2) and 0.35 (15%) in CCSD(T). So ωB97M-V missed our pass mark (0.5 eV and 15%). On the 26 reactions by which the slabs' methods were checked, the mean absolute error was 0.72 eV (21% of the mean size) in ωB97M-V, 0.85 (25%) in ωB97M(2) and 0.32 (9.4%) in CCSD(T). On the 3 that burn ligands, the mean absolute error was 1.68 eV (2.7% of the mean size) in ωB97M-V, 1.68 (2.7%) in ωB97M(2) and 0.32 (2.1%) in CCSD(T) (on the 1 that gave a value). No scored case had Rh or Ir.", "enthalpy_at_25_°C_eV": {"CCSD(T)": 3.91, "ωB97M-V": 3.72, "ωB97M(2)": 4.34}}}, "doses": [{"dose": "MoCl5", "sum": "MoCl5(g) → Mo(s) + 5/2 Cl2(g)", "steps": [{"step": "MoCl5(g) → MoCl5*", "rev-vdW-DF2": [-7.03, 0.0, 3.7, 3.6, 3.6], "r²SCAN+rVV10": [-7.63, 0.0, 3.7, 3.6, 3.6], "optB88-vdW": [-6.9, 0.0, 3.7, 3.6, 3.6], "RPBE": [-4.84, 0.0, 3.7, 3.6, 3.6]}, {"step": "MoCl5* → MoCl2* + 3 Cl*, with no saddle by assumption", "note": "Many starts of MoCl5* fell apart as they relaxed on the learned potential PET-MAD, so the simulation lets it split and rejoin with no saddle, beside any path that has one. DFT didn't test that.", "reaction_energy_eV": {"rev-vdW-DF2": -3.47, "r²SCAN+rVV10": -3.67, "optB88-vdW": -3.5, "RPBE": -3.93}}, {"step": "MoCl2* → MoCl* + Cl*", "rev-vdW-DF2": [-0.35, 0.17, 11.2, 11.5, 11.7], "r²SCAN+rVV10": [-0.43, 0.12, 11.7, 11.9, 12.1], "optB88-vdW": [-0.35, 0.17, 11.2, 11.5, 11.7], "RPBE": [-0.48, 0.14, 11.5, 11.7, 11.9], "bonds_at_the_saddle": "Mo–Cl 2.72 Å", "log10_prefactor": 13.0}, {"step": "MoCl* → Mo* + Cl*", "rev-vdW-DF2": [-0.07, 0.25, 10.2, 10.7, 11.0], "r²SCAN+rVV10": [-0.05, 0.3, 9.7, 10.2, 10.6], "optB88-vdW": [-0.1, 0.22, 10.5, 10.9, 11.2], "RPBE": [-0.13, 0.24, 10.3, 10.8, 11.1], "bonds_at_the_saddle": "Mo–Cl 2.88 Å", "log10_prefactor": 12.9}, {"step": "2 Cl* → Cl2(g)", "times": "5/2", "note": "No minimum was found for Cl2*, whose pieces stand for it.", "rev-vdW-DF2": [6.57, 6.57, -53.7, -41.7, -33.2], "r²SCAN+rVV10": [7.18, 7.18, -60.2, -47.0, -37.8], "optB88-vdW": [6.62, 6.62, -54.3, -42.1, -33.6], "RPBE": [5.96, 5.96, -47.2, -36.3, -28.6], "log10_prefactor": 16.1}, {"step": "Mo* → Mo(s)", "reaction_energy_eV": {"rev-vdW-DF2": -0.52, "r²SCAN+rVV10": -0.58, "optB88-vdW": -0.5, "RPBE": -0.5}}]}]}, "competing_reactions": {"fastest_steps_of_each_reactant_and_ligand": {"MoCl5*": [{"step": "MoCl5* → MoCl2* + 3 Cl*, with no saddle by assumption", "values": "as above"}, {"step": "MoCl5* → MoCl4* + Cl*", "note": "In DFT further bonds parted beyond its top.", "rev-vdW-DF2": [-1.16, 0.0, 12.3, 12.3, 12.3], "r²SCAN+rVV10": [-1.27, 0.0, 12.5, 12.5, 12.4], "optB88-vdW": [-1.25, 0.0, 12.3, 12.3, 12.3], "RPBE": [-1.3, 0.0, 12.4, 12.4, 12.4], "bonds_at_the_saddle": "Mo–Cl 2.58 Å", "log10_prefactor": 12.3}, {"step": "MoCl5* → MoCl5(g)", "rev-vdW-DF2": [7.03, 7.03, -55.7, -42.9, -33.9], "r²SCAN+rVV10": [7.63, 7.63, -62.2, -48.2, -38.4], "optB88-vdW": [6.9, 6.9, -54.4, -41.8, -32.9], "RPBE": [4.84, 4.84, -32.4, -23.6, -17.5], "log10_prefactor": 18.9}], "O2*": [{"step": "O2* → 2 O*", "note": "Its lowest proposed path had no saddle. Any further barrier is the height of a pose on that path over the lowest one.", "rev-vdW-DF2": [-4.68, 0.0, 13.0, 13.1, 13.1], "r²SCAN+rVV10": [-4.94, 0.0, 13.0, 13.1, 13.1], "optB88-vdW": [-4.68, 0.0, 13.0, 13.1, 13.1], "RPBE": [-4.44, 0.0, 13.0, 13.1, 13.1], "log10_prefactor": 13.1}, {"step": "O2* → O2(g)", "rev-vdW-DF2": [3.82, 3.82, -23.7, -16.7, -11.8], "r²SCAN+rVV10": [3.92, 3.92, -24.7, -17.6, -12.6], "optB88-vdW": [3.86, 3.86, -24.1, -17.1, -12.1], "RPBE": [3.13, 3.13, -16.4, -10.7, -6.7], "log10_prefactor": 16.9}]}, "the_precursor_alone": {"about": "One dose and purge of the precursor on the clean face at 400 °C, in rev-vdW-DF2's simulation.", "gases_given_off_less_taken_up_per_nm2": {"MoCl5(g)": -400, "MoCl4(g)": 400, "Cl2(g)": 200, "Cl(g)": 0.008}, "left_on_each_nm2": {"Cl*": 11}, "doubt": "For its gases to leave at 400 °C, the model's crowding has to weaken their binding: MoCl4's by at least 3.4 eV and Cl2's by at least 4.3 eV. On a real face they may stay, or react in another way.", "one_of_its_routes": "MoCl5(g) → MoCl4(g) + 1/2 Cl2(g)", "steps": [{"step": "MoCl5(g) → MoCl5*", "values": "as above"}, {"step": "MoCl5* → MoCl4* + Cl*", "values": "as above"}, {"step": "MoCl4* → MoCl4(g)", "rev-vdW-DF2": [5.97, 5.97, -44.8, -33.9, -26.3], "r²SCAN+rVV10": [6.21, 6.21, -47.5, -36.1, -28.2], "optB88-vdW": [5.9, 5.9, -44.1, -33.3, -25.8], "RPBE": [3.86, 3.86, -22.4, -15.4, -10.5], "log10_prefactor": 18.5}, {"step": "2 Cl* → Cl2(g)", "times": "1/2", "values": "as above"}]}, "by_thermodynamics": {"about": "Each reactant's most favourable overall reaction by itself or with the film, whatever its rate, among the calculated solids and this network's gases, by rev-vdW-DF2's free energy at 300 °C.", "MoCl5": {"reaction": "3/2 Mo(s) + MoCl5(g) → 5/2 MoCl2(s)", "electronic energy, and free energy at 200, 300 and 400 °C with each gas at 1 bar, in eV": {"rev-vdW-DF2": [-3.11, -1.89, -1.65, -1.41], "r²SCAN+rVV10": [-3.41, -2.19, -1.95, -1.71], "optB88-vdW": [-3.35, -2.12, -1.88, -1.64], "RPBE": [-1.74, -0.52, -0.28, -0.04]}, "agreement": "The functionals agree on the sign at 300 °C, where they differ by up to 1.67 eV, or 116% of its mean size."}, "O2": {"reaction": "Mo(s) + O2(g) → MoO2(s)", "electronic energy, and free energy at 200, 300 and 400 °C with each gas at 1 bar, in eV": {"rev-vdW-DF2": [-6.27, -5.32, -5.13, -4.94], "r²SCAN+rVV10": [-6.48, -5.53, -5.34, -5.15], "optB88-vdW": [-6.56, -5.61, -5.42, -5.23], "RPBE": [-5.19, -4.23, -4.04, -3.86]}, "agreement": "The functionals agree on the sign at 300 °C, where they differ by up to 1.38 eV, or 28% of its mean size."}}, "decomposition_in_the_gas": {"method": "Single points in Gaussian bases in our DFT code, on PBE0-D3(BJ) structures, for the single steps that a search with the learned potential OrbMol-v2 found likeliest. Saddles have transition-state theory's rates, and bonds that break without one a ceiling, from rejoining at every collision. The rates are for 10 Pa of the vapour in 100 Pa of N2, and are forward ones alone, so less is lost where the products rejoin. Surfaces, chains and routes of several steps aren't counted, and can be far faster. Against 5 measured rates of silanes' and aluminium alkyls' eliminations at high pressure, the rates were off by a mean factor of 18.1 in ωB97M-V, 19.8 in PBE0-D3(BJ) and 86.0 in r²SCAN-D4. As free-energy barriers, in ωB97M-V, 8 differences between them of over 0.2 eV (0.68 on average) were 29% off, and 100% had the right sign. So ωB97M-V missed our pass mark (tenfold, with differences under 50% off and 85% right in sign). No transition metal's rate was checked, nor the slowing at low pressure. These rates aren't in the simulation.", "MoCl5": {"fastest_at_400_°C": "MoCl5 → MoCl4 + Cl", "log10 of a ceiling on the calculated channels' forward rate per second at 200, 300 and 400 °C": {"ωB97M-V": [-2.2, 0.4, 2.0], "PBE0-D3(BJ)": [-3.7, -0.8, 1.1], "r²SCAN-D4": [-5.9, -2.4, -0.1], "ωB97M(2)": [-4.0, -1.0, 0.9], "CCSD(T)": [-3.0, -0.3, 1.5]}}, "O2": {"fastest_at_400_°C": "O2 → 2 O", "log10 of a ceiling on the calculated channels' forward rate per second at 200, 300 and 400 °C": {"ωB97M-V": [-48.3, -38.7, -32.0], "PBE0-D3(BJ)": [-49.1, -39.4, -32.5], "r²SCAN-D4": [-51.4, -41.2, -34.1], "ωB97M(2)": [-47.9, -38.4, -31.7], "CCSD(T)": [-45.8, -36.6, -30.2]}}}}, "simulated_growth": {"about": "Simulated every 25 °C. Growth is the metal's atoms a nm² in the last cycle, and counts from 0.15. It's unlimited, as in chemical vapour deposition, if it's over 30 or if a dose of the precursor by itself still deposits over a quarter as much after 200 to 1,900 s of it, on the shared steps, which lack any traps or routes that this cycle's add. That deposit may then still be changing, by tenfold or more. What one reactant deposits otherwise is named at about that share, and etching is a net loss of the metal. Such rates assume an endless supply of gas. Self-limited growth needn't be saturated, since the cycle may clear the residues that stop a reactant by itself. A window is where growth is self-limited, the metal's share of the deposit is within 9 at.% of the film's, the precursor doesn't go on depositing with its residues, and no foreign solid is named. One is named only if it's favoured at the end of every dose (in unlimited growth, of the precursor's), among the elements and the incomplete set of compounds, nearly all binary, that were calculated. The face also has to hold over one atom a nm² of each of its foreign elements, even if only in whole ligands, so a solid may be favoured within a window too. Of several, the one that gains most for each of its atoms is named, though another may be more stable. All four functionals put every checked deposition from a halide, a carbonyl or RuO4 too far uphill, by about half of its enthalpy's mean size, so a lack of growth, or etching, may be false even where they agree.", "doubt": "In the model all sites are alike, and each fragment and top has the best place that was found, so on this face every site can act as the step's edge, and the terraces have no paths of their own. Near or below the simulated amounts of O*, DFT's layers rebuild the face or react, so their saturation is unsure, and a real face may go on reacting.", "rev-vdW-DF2": {"outcomes": {"50 to 650 °C": "no growth of Mo, with solid MoO2 favoured"}, "°C": [100, 150, 200, 250, 300, 350, 400], "Mo in a cycle": [0, 0, 0, 0, 0, 0, 0], "Mo from the precursor alone": [0, 0, 0, 0, 0, 0, -0.026], "at_400_°C_where_the_cycles_give_no_growth": {"left_on_each_nm2": {"O*": 22}}}, "r²SCAN+rVV10": {"outcomes": {"50 to 650 °C": "no growth of Mo, with solid MoO2 favoured"}, "°C": [100, 150, 200, 250, 300, 350, 400], "Mo in a cycle": [0, 0, 0, 0, 0, 0, 0], "Mo from the precursor alone": [0, 0, 0, 0, 0, 0, 0], "at_400_°C_where_the_cycles_give_no_growth": {"left_on_each_nm2": {"O*": 22}}}, "optB88-vdW": {"outcomes": {"50 to 650 °C": "no growth of Mo, with solid MoO2 favoured"}, "°C": [100, 150, 200, 250, 300, 350, 400], "Mo in a cycle": [0, 0, 0, 0, 0, 0, 0], "Mo from the precursor alone": [0, 0, 0, 0, 0, 0, -0.068], "at_400_°C_where_the_cycles_give_no_growth": {"left_on_each_nm2": {"O*": 22}}}, "RPBE": {"outcomes": {"50 to 625 °C": "no growth of Mo, with solid Mo4O11 favoured", "650 °C": "etching, with solid Mo4O11 favoured"}, "°C": [100, 150, 200, 250, 300, 350, 400], "Mo in a cycle": [0, 0, 0, 0, 0, 0, 0], "Mo from the precursor alone": [0, 0, 0, -0.089, -0.95, -32000, -31000], "at_400_°C_where_the_cycles_give_no_growth": {"left_on_each_nm2": {"O*": 22}}}, "rev-vdW-DF2, if every adsorbate crowds every other": {"50 to 650 °C": "no growth of Mo, with solid MoO2 favoured"}, "rev-vdW-DF2, if a metal atom can join or leave the film with one halogen, as at a kink": {"50 to 650 °C": "no growth of Mo, with solid MoO2 favoured"}}, "one_simulated_cycle": {"about": "Cycle 3 of rev-vdW-DF2's simulation at 400 °C, on each nm². Only the largest amounts are given.", "doses": [{"dose": "MoCl5", "gases_given_off_less_taken_up": {"O2(g)": 0.0058}, "left_after_its_purge": {"O*": 22}}, {"dose": "O2", "gases_given_off_less_taken_up": {"O2(g)": -0.0058}, "left_after_its_purge": {"O*": 22}}]}, "simulated_window_up_to_400_°C": {"rev-vdW-DF2": "none", "r²SCAN+rVV10": "none", "optB88-vdW": "none", "RPBE": "none", "agreement": "No functional has one.", "rev-vdW-DF2, if every adsorbate crowds every other": "none", "rev-vdW-DF2, if a metal atom can join or leave the film with one halogen, as at a kink": "none"}}